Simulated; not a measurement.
{"formula": "Ag2Zn", "space_group": "C2/m", "property": "orbital make-up of the electronic states", "method": {"name": "r²SCAN, with Löwdin's projections of the states", "program": "our DFT code", "known_error": "In our tests on 61 crystals, our DFT code and VASP agreed within 0.05 eV on a centre and 1 point on a share nine times in ten, but another choice of orbitals often changes a share by 10 to 60% of itself, and typically moves a centre by 0.1 eV, or by 0.3 for an early metal's d and 0.7 for a metal's p."}, "notes": ["Our DFT code projects the states on free atoms' orbitals, made orthogonal by Löwdin's method, and our own script averages over energy, so counts and shares are approximate.", "A shell's centre is the mean energy of the middle 80% of its filled states, over all its element's atoms, and its marks are the means around their 10% and 90% points. Its count includes its share of the bonds, so a formally empty shell has one too.", "In our tests against measurement (in arXiv:1505.05245 and arXiv:2007.11150), r²SCAN put the d states of Zn and Cd 1.6 to 3.2 eV too high.", "Energies are from the Fermi level, and states are counted down to −12 eV, or −17 for Zn 3d. A shell may have gaps between its marks, so its centre is a mean and needn't be a level. Weight in a distant band can pull a mark far out, and the centre too.", "Densities of states are of both spins, and are converged to about 5%, except beside narrow peaks and in dips. Those at the Fermi level are averaged over about 0.1 eV, so beside a steep edge they take in its tail."], "caution": "Some of these results are doubtful; see the notes after them.", "values": {"filled_shells": {"Ag 4d": {"electrons_per_atom": 9.9, "centre_eV": -5.02, "lower_mark_eV": -6.3, "upper_mark_eV": -3.8}, "Zn 3d": {"electrons_per_atom": 10.0, "centre_eV": -7.8, "lower_mark_eV": -8.2, "upper_mark_eV": -7.0}}, "states_at_the_fermi_level_per_eV_per_atom": 0.27, "mean_states_per_eV_per_atom_in_ranges_from_the_fermi_level": {"−1.5 to 0 eV": 0.27, "−0.3 to 0 eV": 0.26, "0 to 0.3 eV": 0.26, "0 to 1.5 eV": 0.23}, "shares_at_the_fermi_level_percent": {"Ag 4d": 10, "Zn 3d": 1, "the rest": 90}, "states_at_the_fermi_level_per_eV_per_atom_of_its_element": {"Ag 4d": 0.039, "Zn 3d": 0.005}}, "structure": {"cell": {"a": 9.664, "b": 2.923, "c": 7.444, "beta": 112.9}, "sites": [["Ag", "4i", 0.004, 0, 0.2188], ["Ag", "4i", 0.3394, 0, 0.4171], ["Zn", "4i", 0.3139, 0, 0.9065]], "relaxed_in": "r²SCAN", "starting_structure": "a calculated one from the Alexandria database"}, "ground_state": {"method": "r²SCAN", "program": "our DFT code", "energy_above_hull_meV_per_atom": 16, "magnetic_order": "none"}, "notes_on_the_results": {"notes": ["Within 1.5 eV of the Fermi level the density of states, per eV and atom and averaged over about 0.1 eV, is highest (0.28) at the lower end of that range. Within 1.5 eV of the Fermi level it is lowest (0.20) at +1.30 eV.", "The rest of the states lies in shells that aren't named, such as most elements' outer s, or in no orbital, as between the atoms. At the Fermi level it is so large that the named shells are a poor description. Most metals' empty p shells aren't projected on, so their neighbours' counts and shares take in part of that weight.", "The remaining notes are on the crystal's structure and ground state.", "The crystal lies 16 meV per atom above another structure of this formula, one from Alexandria in space group P-62m."]}, "run_times": {"this_property": ["Our DFT code, r²SCAN single point with density of states (6 atoms, 13×13×13 k-mesh, 24×24×24 k-mesh for the density of states): 1.9 min on 16 vCPUs (Intel Xeon)."]}}